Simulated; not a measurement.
{"formula": "Y2MnB10", "space_group": "Pbam", "property": "relaxed structure and formation energy", "method": {"name": "r²SCAN", "program": "dft", "known_error": "On magnetic metals in our tests, it missed measured formation enthalpies by 0.08 eV per atom and volumes by 2% on average. Its competing phases and elements may have used any of our builds. Put on one zero, their energies agreed within 0.13 meV per atom in nine of ten, but about one magnetic run in fifty ended in another state."}, "notes": ["A learned potential took the relaxation's first steps, and DFT finished it. No distortion of lower symmetry was looked for, except any that an order of spins or orbitals brings, so the crystal may be unstable against one.", "The hull is built from a list of measured and predicted phases of these elements, in the same method. Most of those were relaxed by a learned potential and then loosely by DFT, which in a few left the potential's cell as it was.", "In our tests the cohesive energies of 22 transition metals missed by 0.4 eV per atom on average, and a compound carries its elements' errors in proportion.", "The states at the Fermi level are averaged over about 0.1 eV.", "A label such as B1 counts that element's sites, in the structure's order.", "The formation energy is relative to hcp Y (ferromagnetic in r²SCAN, unlike the real metal; the moments lower that metal by about 40 meV per Y atom), antiferromagnetic δ-Mn (lower in r²SCAN than its usual form) and α-rhombohedral B.", "Our list of phases has no other structure of this formula, so none was compared.", "r²SCAN can give a metal moments that are too large, or that the real one lacks, and can choose the wrong order."], "values": {"formation_energy_eV_per_atom": -0.513, "energy_above_hull_meV_per_atom": 73, "cohesive_energy_eV_per_atom": 6.16, "band_gap_eV": 0.0, "states_at_fermi_level_per_eV_per_atom": 0.18, "unenhanced_sommerfeld_coefficient_mJ_per_K2_per_mol_of_atoms": 0.42, "density_g_per_cm3": 4.36, "volume_Å3_per_atom": 10.0, "magnetic_order": "antiferromagnetic", "kind_of_order_is_decided_in_this_method": true, "net_moment_μB_per_formula_unit": 0.0, "dimensions_of_bonding": 3, "is_polar": false, "nearest_neighbours_Å": {"B–B": 1.66, "Mn–B": 2.11, "Y–B": 2.86}, "neighbours": {"Y": "20 B at 2.86 to 3.02 Å and 2 Mn at 3.11 Å", "Mn": "8 B (2 at 2.11, 4 at 2.13 and 2 at 2.14 Å) and 4 Y at 3.11 Å", "B1": "4 B (1 at 1.66, 1 at 1.76 and 2 at 1.77 Å), 1 Mn at 2.11 Å and 4 Y (2 at 2.88 and 2 at 2.97 Å)", "B2": "4 B (1 at 1.67 and 3 at 1.77 Å), 1 Mn at 2.14 Å and 4 Y (2 at 2.89 and 2 at 2.95 Å)", "B3": "5 B at 1.66 to 1.77 Å and 4 Y (2 at 2.90 and 2 at 2.91 Å)", "B4": "4 B (1 at 1.66, 1 at 1.74 and 2 at 1.77 Å), 1 Mn at 2.13 Å and 4 Y at 2.86 to 3.02 Å"}, "shortest_distances_of_other_pairs_Å": {"Y–Y": 3.77}, "lowest_mixture_of_other_formulas": [{"formula": "YB4", "space_group": "P4/mbm", "share_of_atoms": 0.769, "formation_energy_eV_per_atom": -0.66, "structure_is_from": "the Materials Project"}, {"formula": "MnB4", "space_group": "Pnnm", "share_of_atoms": 0.128, "formation_energy_eV_per_atom": -0.236, "structure_is_from": "the Materials Project"}, {"formula": "MnB", "space_group": "Pnma", "share_of_atoms": 0.103, "formation_energy_eV_per_atom": -0.468, "structure_is_from": "the Materials Project"}], "energy_above_that_mixture_meV_per_atom": 73}, "structure": {"cell": {"a": 5.621, "b": 11.189, "c": 4.132}, "sites": [["Y", "4g", 0.1921, 0.362, 0], ["Mn", "2b", 0, 0, 0.5], ["B", "4h", 0.0356, 0.1881, 0.5], ["B", "4h", 0.1267, 0.5391, 0.5], ["B", "4h", 0.1525, 0.6972, 0.5], ["B", "8i", 0.2065, 0.1144, 0.2008]], "relaxed_in": "r²SCAN", "before_relaxation": {"source": "a calculated one from the Alexandria database", "space_group": "Pbam", "cell": {"a": 5.618, "b": 11.192, "c": 4.149}, "sites": [["Y", "4g", 0.2117, 0.3671, 0], ["Mn", "2b", 0, 0, 0.5], ["B", "4h", 0.0379, 0.1872, 0.5], ["B", "4h", 0.1276, 0.5389, 0.5], ["B", "4h", 0.1496, 0.6977, 0.5], ["B", "8i", 0.2083, 0.1144, 0.2013]]}}, "run_times": {"relaxation_and_ground_state": ["The learned potential PET-OMat, first guess at the structure, which DFT may not use (26 atoms): 12 s on 4 vCPUs (AMD EPYC).", "r²SCAN single point (26 atoms, 32 k-points, spin-polarised): 23 s on 4 vCPUs (AMD EPYC).", "r²SCAN single point, 23 runs: from 8 s (26 atoms, 180 k-points, light settings) to 74 s (52 atoms, 84 k-points, spin-polarised, light settings) on 16 vCPUs, summing to 12 min.", "r²SCAN relaxation, 4 runs: from 11 s (26 atoms, 168 k-points, 6 steps) to 60 s (26 atoms, 168 k-points, spin-polarised, 5 steps) on 16 vCPUs, summing to 2.3 min.", "r²SCAN single point with band energies (52 atoms, 192 k-points, bands at 111 k-points, spin-polarised): 2.0 min on 16 vCPUs (AMD EPYC).", "Together these used 4.5 vCPU-hours."]}}